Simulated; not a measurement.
{"formula": "Ba4PdAu", "space_group": "C2/c", "property": "magnetic ground state among collinear orders", "method": {"name": "r²SCAN+rVV10", "program": "dft", "known_error": "On metals with no moment on V to Ni or in an f shell in our tests, it told rightly whether a magnet has a net moment or is an antiferromagnet in 4 of 7, gave moments to 7 of 18 that have no magnetic order, and made weak magnets' moments several times too large. Its competing phases and elements may have used any of our builds. Put on one zero, their energies agreed within 0.13 meV per atom in nine of ten, but about one magnetic run in fifty ended in another state."}, "notes": ["The values with spin–orbit coupling rest on a further run, with no atom moved and the spins started along c. All the others leave it out.", "The polarisation is averaged over about 0.1 eV."], "caution": "Some of these results are doubtful; see the notes after them.", "values": {"magnetic_order": "ferromagnetic", "kind_of_order_is_decided_in_this_method": false, "net_moment_μB_per_formula_unit": 0.39, "magnetisation_T": 0.016, "spin_polarisation_at_fermi_level_percent": 3, "with_spin_orbit": {"net_spin_moment_μB_per_formula_unit": 0.05}, "without_it_on_the_same_k_points": {"net_spin_moment_μB_per_formula_unit": 0.05}, "list_of_orders": [{"order": "parallel spins", "energy_meV_per_magnetic_atom": 0}, {"order": "no moments", "energy_meV_per_magnetic_atom": 5.5}]}, "structure": {"cell": {"a": 9.376, "b": 18.28, "c": 7.953, "beta": 125.87}, "sites": [["Ba", "8f", 0.2402, 0.1846, 0.2453], ["Ba", "8f", 0.2427, 0.0538, 0.7424], ["Pd", "4e", 0, 0.0691, 0.25], ["Au", "4e", 0, 0.5696, 0.25]], "relaxed_in": "r²SCAN+rVV10", "starting_structure": "a calculated one from the Alexandria database"}, "ground_state": {"method": "r²SCAN+rVV10", "program": "dft", "energy_above_hull_meV_per_atom": 28}, "notes_on_the_results": {"notes": ["By their coarse meshes of k-points, the list's energies can be several meV off.", "The magnetic order is undecided, since no order with opposed spins was tried. The values are for parallel spins. The moment lies between the atoms. DFT often gives a metal weak moments that the real one lacks, so this one's may not be real.", "This is the lowest state found from two collinear starts. The list's distances and energies, per Pd or Au atom, are from rougher runs with fewer k-points, on the structure relaxed from parallel spins. With the two compared states relaxed and with the full k-points, the best other state lies 5.3 meV per Pd or Au atom higher. Most of the moment lies outside the spheres of the atoms that count as magnetic, so these energies aren't couplings between those atoms' spins.", "Its states at the Fermi level have no value with spin–orbit coupling, since the ground state and the further runs with it and without it don't all have the same net moment, which may or may not be the coupling's doing."]}}